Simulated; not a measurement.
{"formula": "YCu3Fe4O12", "space_group": "Im-3", "property": "surface energy and band edges", "of": {"face": "(1 0 0)", "terminations": ["YCu3O4, with 2 O at 1.21 Å beneath it as cut", "2 O, with 2 O at 0.20 Å and 4 Fe at 0.63 Å beneath it as cut"]}, "method": {"name": "r²SCAN+U (U = 2.5 eV on Fe) on a slab", "program": "dft"}, "notes": ["The cut breaks 7.4 Cu–O (1.86 Å), 7.4 Fe–O (1.99 Å) and 7.4 Y–O (2.58 Å) bonds per nm², for the two new faces together.", "The slab's two sides differ, so its energy and stress are their means, and any pair of numbers is in the order of the terminations.", "With a U, the d or f electrons at a face may have several states, and no other was sought.", "The slab is bare and stoichiometric. A learned potential (PET-OMat) chose its cut.", "The remaining notes are on the crystal's structure and ground state.", "The measured crystal that matches it was made under high pressure, and may be only metastable at normal pressure.", "r²SCAN binds monovalent Cu in oxides too weakly against divalent Cu and the metal, by about 0.1 eV for each Cu atom in our test against measurement. So it makes Cu₂O unstable against CuO and Cu, though the real one is stable.", "In our tests on oxides, the gap in r²SCAN with a U missed measured ones by 0.5 eV on average, and was about as often too wide as too narrow.", "r²SCAN+U can choose the wrong magnetic order, or give one to a crystal that really has none."], "caution": "Some of these results are doubtful; see the notes after them.", "structure": {"cell": {"a": 7.366}, "sites": [["Y", "2a", 0, 0, 0], ["Cu", "6b", 0, 0.5, 0.5], ["Fe", "8c", 0.25, 0.25, 0.25], ["O", "24g", 0, 0.1648, 0.3085]], "relaxed_in": "r²SCAN+U (U = 2.5 eV on Fe)", "starting_structure": "a measured one from the Crystallography Open Database", "slab": {"atoms": 120, "thickness_A": 22.1, "surface_cell": {"a": 7.37, "b": 7.37, "gamma": 90.0}}}, "values": {"mean_surface_energy_J_per_m2": null, "ionisation_energy_eV": null, "electron_affinity_eV": null}, "ground_state": {"method": "r²SCAN+U", "program": "dft", "energy_above_hull_meV_per_atom": 24, "magnetic_order": "antiferromagnetic"}, "notes_on_the_results": {"notes": ["As cut, the slab has an electric field inside, from a polar cut or from charge that passes between its sides, and it wasn't relaxed. Another termination of this face needn't have one. Such a field tilts a slab's levels, and makes its energy depend on its thickness. So its figures are unreliable, and none is given as a value."], "on_the_method": {"known_error": "None applies, since it gives no value."}}, "run_times": {"this_property": ["The learned potential PET-OMat, first guess at the structure, which DFT may not use (40 atoms): 11 s on 4 vCPUs (AMD EPYC).", "The learned potential PET-OMat, screening and relaxations of candidate slabs, 5 runs: from 9 s (at most 96 atoms) to 3.9 min (at most 196 atoms, 2 faces) on 16 vCPUs (AMD EPYC), summing to 13 min.", "r²SCAN+U single point, 17 runs (spin-polarised): from 40 s (40 atoms, 80 k-points) to 18 min (120 atoms, 64 k-points, cell with vacuum) on 16 vCPUs (AMD EPYC), summing to 98 min.", "r²SCAN+U single point, 3 runs (40 atoms, spin-polarised): from 52 s (36 k-points) to 77 s (32 k-points) on 4 vCPUs (AMD EPYC), summing to 3.1 min.", "r²SCAN+U single point, 2 runs (240 atoms, spin-polarised, cell with vacuum): 11 min (9 k-points) and 33 min (30 k-points) on 32 vCPUs (AMD EPYC).", "r²SCAN+U relaxation in a fixed cell, 6 runs (spin-polarised, cell with vacuum): from 2.3 min (80 atoms, 9 k-points, 6 steps) to 17 min (80 atoms, 20 k-points, 18 steps) on 16 vCPUs (AMD EPYC), summing to 52 min.", "r²SCAN+U relaxation in a fixed cell (240 atoms, 6 k-points, spin-polarised, cell with vacuum, 6 steps): 13 min on 32 vCPUs (AMD EPYC).", "r²SCAN+U single point with band energies, 2 runs (120 atoms, spin-polarised, cell with vacuum): 8.6 min (16 k-points, bands at 20 k-points) and 18 min (48 k-points, bands at 14 k-points) on 16 vCPUs (AMD EPYC).", "r²SCAN+U single point with band energies (40 atoms, 3×3×3 k-mesh, bands at 1 k-point, spin-polarised): 27 s on 4 vCPUs (AMD EPYC).", "r²SCAN+U single point with band energies (240 atoms, 9 k-points, bands at 14 k-points, spin-polarised, cell with vacuum): 20 min on 32 vCPUs (AMD EPYC).", "HSE06 single point with band energies (40 atoms, 3×3×3 k-mesh, bands at 2 k-points, spin-polarised): 62 s on 32 vCPUs (AMD EPYC).", "HSE06 single point (80 atoms, 6 k-points, spin-polarised, cell with vacuum): 16 min on 16 vCPUs (AMD EPYC).", "HSE06 single point (80 atoms, 9 k-points, spin-polarised, cell with vacuum): 11 min on 32 vCPUs (AMD EPYC).", "Together these used 103 vCPU-hours.", "These runs were for 5 cuts of its faces together."]}}